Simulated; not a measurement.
{"formula": "Sc3Au4Ge2", "space_group": "P-62m", "property": "relaxed structure and formation energy", "method": {"name": "r²SCAN", "program": "our DFT code", "known_error": "On alloys and other crystals with few anions or none in our tests, it missed measured formation enthalpies by 0.05 eV per atom and volumes by 1.5% on average. Its competing phases and elements may have used any of our builds. Put on one zero, their energies agreed within 0.13 meV per atom in nine of ten, but about one magnetic run in fifty ended in another state."}, "notes": ["A learned potential took the relaxation's first steps, and DFT finished it. No distortion of lower symmetry was looked for, except any that an order of spins or orbitals brings, so the crystal may be unstable against one.", "The values with spin–orbit coupling rest on a further run, with no atom moved. All the others leave it out. In our tests on six compounds, our DFT code and VASP differed by 0.01 eV per atom on average in the coupling's effect on the formation energy.", "The hull is built from a list of measured and predicted phases of these elements, in the same method. Most of those were relaxed by a learned potential and then loosely by DFT, which in a few left the potential's cell as it was.", "In our tests the cohesive energies of 22 transition metals missed by 0.4 eV per atom on average, and a compound carries its elements' errors in proportion.", "The states at the Fermi level are averaged over about 0.1 eV.", "A label such as Au1 counts that element's sites, in the structure's order.", "The formation energy is relative to hcp Sc (ferromagnetic in r²SCAN, unlike the real metal; the moments lower that metal by about 40 meV per Sc atom), fcc Au and diamond Ge.", "Our list of phases has no other structure of this formula, so none was compared."], "values": {"formation_energy_eV_per_atom": -0.749, "energy_above_hull_meV_per_atom": 66, "cohesive_energy_eV_per_atom": 4.48, "band_gap_eV": 0.0, "states_at_fermi_level_per_eV_per_atom": 0.36, "unenhanced_sommerfeld_coefficient_mJ_per_K2_per_mol_of_atoms": 0.84, "density_g_per_cm3": 10.58, "volume_Å3_per_atom": 18.63, "magnetic_order": "none", "formation_energy_with_spin_orbit_eV_per_atom": -0.773, "band_gap_with_spin_orbit_eV": 0.0, "states_at_fermi_level_with_spin_orbit_per_eV_per_atom": 0.36, "dimensions_of_bonding": 3, "is_polar": false, "nearest_neighbours_Å": {"Au–Ge": 2.56, "Au–Au": 2.77, "Sc–Au": 2.85}, "neighbours": {"Sc": "7 Au (1 at 2.85, 2 at 2.96 and 4 at 3.19 Å), 4 Ge at 2.90 Å and 4 Sc at 3.70 Å", "Au1": "6 Au at 2.77 Å and 3 Sc at 2.85 Å", "Au2": "2 Ge at 2.56 Å, 2 Au at 2.77 Å and 6 Sc (2 at 2.96 and 4 at 3.19 Å)", "Ge": "3 Au at 2.56 Å and 6 Sc at 2.90 Å"}, "shortest_distances_of_other_pairs_Å": {"Ge–Ge": 3.92}, "lowest_mixture_of_other_formulas": [{"formula": "ScAuGe", "space_group": "P6_3mc", "share_of_atoms": 0.667, "formation_energy_eV_per_atom": -0.786, "structure_is_from": "the Materials Project"}, {"formula": "ScAu2", "space_group": "I4/mmm", "share_of_atoms": 0.333, "formation_energy_eV_per_atom": -0.874, "structure_is_from": "the Materials Project"}], "energy_above_that_mixture_meV_per_atom": 66}, "structure": {"cell": {"a": 7.031, "c": 3.917}, "sites": [["Sc", "3f", 0.4053, 0, 0], ["Au", "1a", 0, 0, 0], ["Au", "3g", 0.722, 0, 0.5], ["Ge", "2d", "1/3", "2/3", 0.5]], "relaxed_in": "r²SCAN", "before_relaxation": {"source": "a calculated one from the Open Quantum Materials Database", "space_group": "P-62m", "cell": {"a": 7.119, "c": 3.902}, "sites": [["Sc", "3f", 0.4045, 0, 0], ["Au", "1a", 0, 0, 0], ["Au", "3g", 0.7204, 0, 0.5], ["Ge", "2d", "1/3", "2/3", 0.5]]}}, "notes_on_the_results": {"notes": ["No lower state came from starting with parallel spins."]}, "run_times": {"relaxation_and_ground_state": ["The learned potential PET-MAD, first guess at the structure, which DFT may not use (9 atoms): 9 s on 4 vCPUs (Intel Xeon).", "Our DFT code, r²SCAN single point, 5 runs (9 atoms): from 16 s (225 k-points, light settings) to 36 s (637 k-points) on 4 vCPUs (Intel Xeon), summing to 1.9 min.", "Our DFT code, r²SCAN relaxation (9 atoms, 270 k-points, 5 steps): 34 s on 4 vCPUs (Intel Xeon).", "Our DFT code, r²SCAN relaxation (9 atoms, 637 k-points, 5 steps): 17 s on 16 vCPUs (Intel Xeon).", "Our DFT code, r²SCAN single point with band energies (9 atoms, 360 k-points, bands at 144 k-points): 22 s on 16 vCPUs (Intel Xeon).", "Our DFT code, r²SCAN single point with density of states (9 atoms, 128 k-points, 1,024-point k-mesh for the density of states): 24 s on 4 vCPUs (Intel Xeon).", "Our DFT code, r²SCAN+SOC single point with density of states (9 atoms, 128 k-points, 1,024-point k-mesh for the density of states): 37 s on 16 vCPUs (Intel Xeon).", "Together these used 32 vCPU-minutes."]}}